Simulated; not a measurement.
{"formula": "Nb3In", "space_group": "Pm-3n", "property": "electric field gradients and quadrupole couplings", "method": {"name": "r²SCAN", "program": "dft", "known_error": "In our tests on 74 crystals, 83 quadrupole couplings of various elements lay typically 10% from the measured ones, and within 25% four times in five, though small ones can be far off."}, "notes": ["The gradients are for atoms at rest. Vzz is the tensor's principal value of largest size. A coupling is the size of eQVzz/h, for the isotope's tabulated quadrupole moment Q (Stone, IAEA, INDC(NDS)-0833, 2021).", "Spin–orbit coupling is left out, which can move the gradients at and beside In. In our tests it moved some heavy elements' by next to nothing, and Bi's in Bi₂Se₃ by over half.", "The remaining notes are on the crystal's structure and ground state.", "A real form can lie above another if it is made at high pressure or temperature. DFT can also misrank two forms, as r²SCAN puts rutile above anatase, and hcp Co above bcc."], "structure": {"cell": {"a": 5.306}, "sites": [["Nb", "6c", 0.25, 0, 0.5], ["In", "2a", 0, 0, 0]], "relaxed_in": "r²SCAN", "starting_structure": "a measured one from the Crystallography Open Database"}, "values": {"sites": {"Nb": {"Vzz_1e21_V_per_m2": 8.28, "asymmetry": 0.0, "Vzz_axis": "along ⟨100⟩ (towards a neighbouring Nb)", "isotope": "93Nb", "quadrupole_coupling_size_MHz": 64.1, "highest_NQR_line_MHz": 10.7}, "In": {"Vzz_1e21_V_per_m2": 0.0}}}, "ground_state": {"method": "r²SCAN", "program": "dft", "energy_above_hull_meV_per_atom": 33, "magnetic_order": "none"}, "notes_on_the_results": {"notes": ["By Löwdin's projections, Nb's d orbitals hold 4.32 electrons, and dxy + dx²−y² − (dxz + dyz)/2 − dz² is −0.11, with z along the axis of Vzz. These counts move charge from anions to cations, so they compare only between sites with like neighbours, and to about 0.03 electron. A positive imbalance makes Vzz more positive, but uneven p orbitals, which aren't counted, often outweigh it.", "The remaining notes are on the crystal's structure and ground state.", "The crystal lies 33 meV per atom above another structure of this formula, one from Alexandria in space group P4/mmm."]}, "run_times": {"this_property": ["r²SCAN single point with electric field gradients, 2 runs (8 atoms): 7 s (1,372 k-points) and 9 s (2,916 k-points) on 4 vCPUs (AMD EPYC).", "r²SCAN single point (8 atoms, 686 k-points): 5 s on 4 vCPUs (AMD EPYC).", "Together these used 84 vCPU-seconds."]}}